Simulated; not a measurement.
{"formula": "Li2ZnI3Br", "space_group": "Pmn2_1", "property": "electric field gradients and quadrupole couplings", "method": {"name": "r²SCAN+rVV10", "program": "dft", "known_error": "In our tests on 74 crystals, 83 quadrupole couplings of various elements lay typically 10% from the measured ones, and within 25% four times in five, though small ones can be far off."}, "notes": ["The gradients are for atoms at rest. Vzz is the tensor's principal value of largest size. A coupling is the size of eQVzz/h, for the isotope's tabulated quadrupole moment Q (Stone, IAEA, INDC(NDS)-0833, 2021). A site's number counts its element's sites in the structure's order.", "Spin–orbit coupling is left out, which can move the gradients at and beside I. In our tests it moved some heavy elements' by next to nothing, and Bi's in Bi₂Se₃ by over half.", "The remaining notes are on the crystal's structure and ground state.", "The gap of a halide in r²SCAN+rVV10 is typically 25 to 35% too narrow, by our tests.", "With spin–orbit coupling a gap in r²SCAN+rVV10 is usually too narrow, so it needn't be nearer the real one than the gap without."], "caution": "Some of these results are doubtful; see the notes after them.", "structure": {"cell": {"a": 8.671, "b": 7.477, "c": 6.968}, "sites": [["Li", "4b", 0.2386, 0.1852, 0], ["Zn", "2a", 0, 0.3216, 0.4816], ["I", "2a", 0, 0.6439, 0.6251], ["I", "4b", 0.2529, 0.1717, 0.604], ["Br", "2a", 0, 0.3305, 0.1309]], "relaxed_in": "r²SCAN+rVV10", "starting_structure": "a calculated one, made by putting other elements into a structure from the Materials Project or the Crystallography Open Database and relaxing it with the learned potential PET-OMat"}, "values": {"sites": {"Li": {"Vzz_1e21_V_per_m2": -0.026, "asymmetry": 0.98, "isotope": "7Li", "quadrupole_coupling_size_MHz": 0.025, "highest_NQR_line_MHz": 0.014}, "Zn": {"Vzz_1e21_V_per_m2": -0.38, "asymmetry": 0.91, "isotope": "67Zn", "quadrupole_coupling_size_MHz": 1.11, "highest_NQR_line_MHz": 0.299}, "I1": {"Vzz_1e21_V_per_m2": 30.6, "asymmetry": 0.46, "isotope": "127I", "quadrupole_coupling_size_MHz": 509, "highest_NQR_line_MHz": 147}, "I2": {"Vzz_1e21_V_per_m2": 31.4, "asymmetry": 0.42, "isotope": "127I", "quadrupole_coupling_size_MHz": 522, "highest_NQR_line_MHz": 152}, "Br": {"Vzz_1e21_V_per_m2": 20.2, "asymmetry": 0.48, "Vzz_axis": "along c (towards a neighbouring Zn)", "isotope": "79Br", "quadrupole_coupling_size_MHz": 150, "highest_NQR_line_MHz": 78.1}}}, "ground_state": {"method": "r²SCAN+rVV10", "program": "dft", "energy_above_hull_meV_per_atom": 28, "magnetic_order": "none"}, "notes_on_the_results": {"notes": ["By Löwdin's projections, Br's p orbital along the axis of Vzz holds 1.81 electrons, and the two across it 1.94 each on average. These counts move charge from anions to cations, so they compare only between sites with like neighbours, and to about 0.03 electron. In our tests an imbalance of under 0.2 electron followed the gradient poorly.", "Where the asymmetry is near 1, Vzz's sign and axis say little."]}, "run_times": {"this_property": ["r²SCAN+rVV10 single point with electric field gradients (14 atoms, 96 k-points): 86 s on 4 vCPUs (Intel Xeon).", "r²SCAN+rVV10 single point (14 atoms, 96 k-points): 1.9 min on 4 vCPUs (Intel Xeon).", "Together these used 13 vCPU-minutes."]}}